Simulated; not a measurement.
{"formula": "BaSrAgAu", "space_group": "F-43m", "property": "Mössbauer parameters", "of": {"nucleus": "197Au"}, "method": {"name": "r²SCAN", "program": "dft", "known_error": "In our tests on ten salts, and no alloy, its splittings missed the measured ones by 0.4 mm/s on average, and by as much where they were small."}, "notes": ["The parameters are for atoms at rest. They are calculated with harder PAW data than usual. Velocities are for the γ ray of 77.3 keV.", "The line was fitted to shifts from −1.47 to +2.45 mm/s, so one outside that range may be further off.", "The values leave out spin–orbit coupling."], "structure": {"cell": {"a": 7.89}, "sites": [["Ba", "4a", 0, 0, 0], ["Sr", "4b", 0.5, 0.5, 0.5], ["Ag", "4c", 0.25, 0.25, 0.25], ["Au", "4d", 0.75, 0.75, 0.75]], "relaxed_in": "r²SCAN", "starting_structure": "a calculated one from the Alexandria database"}, "values": {"sites": {"Au": {"isomer_shift_mm_per_s": null, "quadrupole_splitting_mm_per_s": 0}}}, "ground_state": {"method": "r²SCAN", "program": "dft", "energy_above_hull_meV_per_atom": 63, "magnetic_order": "none"}, "notes_on_the_results": {"notes": ["At Au the isomer shift comes out as +6.69 mm/s.", "By Löwdin's projections, Au's d orbitals hold 9.72 electrons. These counts move charge from anions to cations, so they compare only between sites with like neighbours, and to about 0.03 electron.", "The isomer shift is against a source in Pt, from the density at the nucleus by a straight line that is fitted to the measured shifts of 12 sites. It misses those by nearly a fifth of their range, so the shift isn't given as a value."]}, "run_times": {"this_property": ["r²SCAN single point with electric field gradients, 2 runs (4 atoms, 800 eV cutoff): 53 s (15×15×15 k-mesh) and 2.4 min (20×20×20 k-mesh) on 4 vCPUs (Intel Xeon).", "r²SCAN single point (4 atoms, 12×12×12 k-mesh): 30 s on 4 vCPUs (Intel Xeon).", "Together these used 15 vCPU-minutes."]}}